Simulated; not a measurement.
{"step": "[CH3][N]1[Si]2[N]([CH3])[C]12[CH3]* → cyclo[C(CH3)N(CH3)SiN(CH3)]*", "face": "Co(0001)", "about": "Part of a network of reactions for the thermal atomic layer deposition of Co on itself. The slab was cut from the crystal at rev-vdW-DF2's lattice (a = 2.478, c = 4.003 Å), and is 6.0 Å thick, with its lowest 50% of atoms held. It's a magnet in rev-vdW-DF2, with up to 1.7 μB on an atom, and the learned potentials that proposed its structures take no spin. In rev-vdW-DF2's tests of this slab with Cl, CO and an adatom, a finer k-mesh than the energies' moved an energy of adsorption by up to 0.02 eV (1.2%), a wider cell (where the site was the same) by 0.01 eV (0.7%), and more held layers by 0.02 eV (0.9%), where the percentages are of those energies' mean size. r²SCAN+rVV10 makes the clean slab a stronger magnet than rev-vdW-DF2 does (1.80 μB an atom against 1.67), and can stand apart on it: counted from CH₄ and H₂, it puts a C atom 0.67 eV higher, against at most 0.13 on the pure metals without spin.", "method": "Plane-wave PAW DFT in our DFT code. rev-vdW-DF2 made the structures and vibrations, from starts that learned potentials proposed, and r²SCAN+rVV10, optB88-vdW and RPBE are single points on those structures. optB88-vdW is close kin to rev-vdW-DF2, so their agreement shows little, and RPBE has no dispersion, so it binds large fragments too weakly. A star marks what is adsorbed. Each fragment is alone in its cell on a clean face, where a film that grows is crowded and rough. Energies are electronic, with no zero-point energy unless they say so. The slab is Co64, with its lowest 32 atoms held, in a cell of 0.85 nm² by 22.5 Å, with a dipole correction. Its k-mesh is 2×2 shifted for structures and 3×3 shifted for energies, which are extrapolated from a Gaussian smearing of 0.2 eV. Each energy had a search for lower electronic states. rev-vdW-DF2's also tested for a magnet, and the other methods have spin only where it found one. Wavenumbers are with the slab held still, so by the reduced mass the stretch of a bond to one of its atoms is too low, by up to about half where that atom is much the lighter. Reactants and products are each at their lowest found, and apart, from runs that aren't among those timed here. Atoms count as bonded within 1.22 times the sum of their covalent radii plus 0.1 Å, and hollows of different stacking aren't told apart.", "search": "The learned potential PET-MAD began 18 scans and 40 guesses with the bonds half made, and refined the lowest, which it also tried at 24 other places. Another learned potential climbed from 32 copies of the lowest tops. DFT tried 3 of the lowest paths, and a lower one may exist. Moves between sites and conformers are taken to be faster than the step. One calculator jumped between all these structures, which is the likely cause of any warning on its trajectory's energy.", "known_errors": ["Against 15 barriers of small molecules on Ru, Rh, Ir and NiAl, derived from measurements (three are those of functionals that match molecular beams, one of them RPBE), the mean absolute error was 0.41 eV (46% of the mean size) in rev-vdW-DF2, 0.50 (55%) in r²SCAN+rVV10, 0.35 (39%) in optB88-vdW and 0.16 (18%) in RPBE. On average rev-vdW-DF2 put the 7 from the gas 0.56 eV (77%) too low, the 5 splittings on the surface 0.29 eV (31%) too low and the 3 recombinations 0.28 eV (22%) too high. In rev-vdW-DF2, 29 differences between them of over 0.2 eV (0.87 on average) were 58% off, and 86% had the right sign. So rev-vdW-DF2 missed our pass mark (0.2 eV and 25%, with differences under 50% off and 85% right in sign). RPBE met it. Trends between faces are barely tested. No measured case had a halogen, a precursor or a large ligand, or was on Mo or a silicide.", "A random 162 steps were searched again on PET-MAD alone, about three times as hard and from another seed. In rev-vdW-DF2 its top was over 0.1 eV lower (about 14% of a typical barrier) in 24, and that much higher in 11. Only 10 of the lower ones were converged saddles that lead to the products, and those were at most 0.5 eV lower.", "As a test of the program alone, VASP made r²SCAN+rVV10 single points on the same structures for 1099 steps of smaller fragments without spin. Its barriers differed from our DFT code's by a mean 0.004 eV (0.6% of their mean size), and by at most 0.03."], "outcome": "The top is a saddle that was converged on DFT's forces, with a negative curvature along its mode. DFT relaxations from its two sides gave the structures before and after it. Those could stop at 0.05 eV/Å, so either may be a shelf and no true minimum. The Si–C distance is already 2.46 Å in the minimum before this saddle, which is past what counts as a bond. ", "top_above_the_reactants_eV": {"r²SCAN+rVV10": 0.66, "optB88-vdW": 0.7, "RPBE": 1.71}, "reaction_energy_eV": {"rev-vdW-DF2": 0.31, "r²SCAN+rVV10": 0.41, "optB88-vdW": 0.35, "RPBE": 1.37, "range": "1.06 eV, 174% of their mean size (0.10 eV without RPBE)", "signs": "agree"}, "rates": {"about": "By transition-state theory, at kT/h over the highest in free energy of the top and the two sides, with no tunnelling, diffusion or count of equivalent paths. Where two fragments meet, a constant is per site, and is to be multiplied by both coverages. The adsorbate's atoms vibrate harmonically on a rigid slab, with imaginary modes and those under 50 cm⁻¹ raised to that, which understates the entropy of what is loosely bound.", "°C": [200, 300, 400], "forward": {"rev-vdW-DF2_zero_point_change_to_the_top_eV": -0.03, "rev-vdW-DF2_prefactor_over_the_top_at_300_°C_per_s": "4.5e+09", "log10_rate_constant_per_s": {"rev-vdW-DF2": [3.3, 4.3, 5.1], "r²SCAN+rVV10": [3.0, 4.1, 4.9], "optB88-vdW": [2.5, 3.7, 4.6], "RPBE": [-8.2, -5.2, -3.0], "range": [11.5, 9.5, 8.1], "range_without_RPBE": [0.8, 0.6, 0.5]}}, "backward": {"rev-vdW-DF2_zero_point_change_to_the_top_eV": -0.03, "rev-vdW-DF2_prefactor_over_the_top_at_300_°C_per_s": "1.1e+13", "log10_rate_constant_per_s": {"rev-vdW-DF2": [9.8, 10.4, 10.9], "r²SCAN+rVV10": [10.7, 11.2, 11.5], "optB88-vdW": [9.6, 10.2, 10.7], "RPBE": [9.6, 10.3, 10.7], "range": [1.1, 1.0, 0.8], "range_without_RPBE": [1.1, 1.0, 0.8]}}}, "in_rev-vdW-DF2": {"apart": {"[CH3][N]1[Si]2[N]([CH3])[C]12[CH3]*": "Si to 4 Co", "cyclo[C(CH3)N(CH3)SiN(CH3)]*": "C to 1 Co; N to 1 Co (×2); Si to 3 Co"}, "along_the_path": {"before": {"eV_against_the_top_on_the_structures_mesh": -0.32, "parting_Si6–C12_Å": 2.46, "bonded": "N to 1 Co (×2); Si to 3 Co; C to 1 Co"}, "top": {"eV_against_the_top_on_the_structures_mesh": 0.0, "parting_Si6–C12_Å": 2.57, "bonded": "N to 2 Co; Si to 3 Co; N to 1 Co; C to 1 Co"}, "after": {"eV_against_the_top_on_the_structures_mesh": -0.13, "parting_Si6–C12_Å": 2.74, "bonded": "N to 2 Co; Si to 3 Co; N to 1 Co; C to 1 Co"}}, "at_the_top": {"bonds_to_the_slab_Å": {"N5–Co(s)": [2.07, 2.15], "Si6–Co(s)": [2.24, 2.41, 2.52], "N7–Co(s)": [2.01], "C12–Co(s)": [2.01]}, "own_bonds_Å": {"C1–N5": 1.48, "N5–Si6": 2.22, "Si6–N7": 1.87, "N7–C8": 1.47, "N5–C12": 1.43, "N7–C12": 1.44, "C12–C13": 1.5}, "bader_charge_e": -0.21, "bader_charges_e": {"C1": 0.29, "N5": -1.13, "Si6": 0.89, "N7": -1.31, "C8": 0.31, "C12": 0.53, "C13": 0.02}, "work_function_eV": {"clean": 5.21, "with_it": 3.75}, "d_band_centre_of_the_bonded_atoms_when_clean_eV": -1.39, "moment_of_the_cell_μB": {"clean": 106.89, "with_it": 105.18}, "largest_move_of_a_slab_atom_Å": 0.22, "wavenumbers_cm-1": "135i 83 97 131 157 170 196 209 227 241 267 293 296 309 323 413 493 565 571 723 851 997 1003 1074 1086 1092 1108 1133 1185 1244 1348 1383 1390 1408 1414 1421 1426 1430 1442 2889 2895 2901 2960 2963 3001 3003 3004 3037", "structure_Å": "C1 0.00 0.00 2.75; H2 0.91 0.58 2.53; H3 0.23 -1.07 2.62; H4 -0.30 0.18 3.79; N5 -1.07 0.45 1.83; Si6 -1.89 2.50 1.90; N7 -3.21 1.18 2.04; C8 -4.41 1.28 2.87; H9 -4.17 1.12 3.94; H10 -5.17 0.54 2.55; H11 -4.84 2.28 2.74; C12 -2.40 -0.01 2.08; C13 -2.66 -1.02 3.16; H14 -2.00 -1.89 3.03; H15 -2.51 -0.59 4.16; H16 -3.70 -1.38 3.08; Co(s) -0.71 1.48 0.07; Co(s) -1.98 -0.64 0.21; Co(s) -2.00 3.72 0.02; Co(s) -3.31 1.52 0.06"}}, "notes": ["Past the top further bonds part, to give SiN(C(CH3)(NCH3))(CH3)*, so the path doesn't end at the equation's products, and any backward rate follows only from detailed balance."], "run_times": ["a search for a fragment's poses with the learned potential PET-MAD (80 atoms): 582 s on 16 vCPUs (Intel Xeon).", "a search for a step's saddles with the learned potential PET-MAD (80 atoms): 2,564 s on 16 vCPUs (AMD EPYC).", "rev-vdW-DF2 search for a saddle and its ends in our DFT code, with the learned potential PET-MAD choosing the steps, 5 runs (80 atoms): 254 to 2,111 s each on 16 vCPUs (AMD EPYC, Intel Xeon).", "rev-vdW-DF2 relaxation of a slab in our DFT code (64 atoms): 82 s on 16 vCPUs (Intel Xeon).", "rev-vdW-DF2 single point on a slab in our DFT code, with a search for lower electronic states, 3 runs (64 to 80 atoms): 138 to 294 s each on 16 vCPUs (AMD EPYC, Intel Xeon).", "r²SCAN+rVV10 single point on a slab in our DFT code, with a search for lower electronic states, 2 runs (64 to 80 atoms): 241 to 482 s each on 16 vCPUs (AMD EPYC, Intel Xeon).", "optB88-vdW single point on a slab in our DFT code, with a search for lower electronic states, 2 runs (64 to 80 atoms): 230 to 277 s each on 16 vCPUs (Intel Xeon).", "RPBE single point on a slab in our DFT code, with a search for lower electronic states, 2 runs (64 to 80 atoms): 124 to 162 s each on 16 vCPUs (AMD EPYC).", "searches for saddles and their ends with a learned potential, and not DFT (80 atoms): 25 s on one shared H100.", "rev-vdW-DF2 force constants of an adsorbate by finite differences in our DFT code, 3 runs (80 atoms): 697 to 969 s each on 16 vCPUs (Intel Xeon)."]}